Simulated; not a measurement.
{"molecule": "Sb2", "what": "The cross section and rate for the ionisation of diantimony by electrons, with its polarisability, in the gas", "formula": "Sb2", "smiles": "[Sb]#[Sb]", "about": "Each species is calculated as one molecule in vacuum, in its lowest form found. Molecules are chosen to fill series, and some have never been made.", "series": ["The ions of the elements' diatomic molecules, in the gas"], "method": {"structure": "The lowest form found of the neutral, a singlet, from starts that the learned potential OrbMol-v2 proposed. It was relaxed in ωB97X-D3(BJ), in PySCF.", "cross_section": "The binary-encounter-Bethe (BEB) model of Kim and Rudd (Phys. Rev. A 50, 3954), a formula with no fitted constant, on the binding and kinetic energies of Hartree–Fock orbitals from PySCF 2.15.1. Those are in def2-TZVP. The level with the largest share (94%) of the orbital that ωB97X-D3(BJ)'s ion lacks is moved to ωB97M-V's vertical ionisation energy, as is any that lies above that, and the others keep Hartree–Fock's energies, which are often too deep. The rates depend strongly on those levels, so they're rougher than the peak. It's the total over all the ions that a collision gives, but leaves out excitation followed by autoionisation. Orbitals of like energies are listed together. Atoms beyond Ne have that basis uncontracted, and SBKJC core potentials, after Huo and Kim (Chem. Phys. Lett. 319, 576). Ionisation from those cores is left out.", "on_G₀W₀'s_levels": "The same sum, on ωB97X-D3(BJ)'s orbitals in that basis, with their binding energies from PySCF's G₀W₀ (density-fitted, by analytic continuation), and with no level moved. Each estimates a band of the photoelectron spectrum, without spin–orbit coupling, though beyond about 20 eV a real band often breaks up into satellites. Levels that DFT puts deeper than 40 eV only keep DFT's energies, and are marked so. A level's make-up is Löwdin's, in the free atoms' orbitals.", "dipole_and_polarisability": "ωB97M-V without its VV10 term, in PySCF, with all electrons in x2c-TZVPPall and diffuse functions. The polarisability is the electronic part alone, from the dipole in small static fields."}, "checks_against_measurements": ["On 13 measured peak cross sections of main-group molecules (etchants, CO2 and halides of Si, Ga, Ge and Sn), BEB on Hartree–Fock's levels is off by a mean of 1.54 Å² (20.6%), and it misses the limits that were set beforehand (20% in values, 50% in their differences, and 85% of those with the right sign). Its mean signed error is -9.8%, and its largest is 3.71 Å². Its differences between related molecules are 38% off, and 10 of the 11 that are clearly not zero have the right sign. On those 13, BEB on G₀W₀'s levels is off by 22.7%, and misses the limits too. On 7 more (alcohols, oxides of nitrogen and C2H2), which are too few to judge, the two are off by 12.5% and 20.6%, or 16.1% and 19.5% with a rough value for SiMe4.", "The rates, and the cross sections away from the peak, aren't checked.", "On 240 measured photoelectron bands up to 20 eV, of 50 small closed-shell molecules with no metal (matched in order), G₀W₀ is off by a mean of 0.24 eV (1.6%) and at most 1.0 eV, which passes the limit of 3% that was set beforehand. On 58 measured first bands of closed shells, many with heavy atoms, G₀W₀ is off by a mean of 0.15 eV (1.3%) and at most 0.5 eV, which passes the limit of 3% that was set beforehand. Radicals' aren't checked.", "On 16 measured polarisabilities (of hydrides, halides, three metallocenes and OsO4), ωB97M-V is off by a mean of 0.31 Å³ (3.6%), which passes the limit of 6% that was set beforehand, as do its trends. It had no case like this one, so this counts as unchecked."], "vertical_ionisation_energy_eV": {"ωB97M-V": 8.37, "PBE0-D3(BJ)": 8.48, "r²SCAN-D4": 8.57, "B2GP-PLYP-D3(BJ)": 8.59, "CCSD(T)": 8.64}, "Hartree–Fock_orbitals_[binding_eV,kinetic_eV,electrons]": [[8.3, 8.3, 4, "moved to the ionisation energy"], [9.1, 10.8, 2], [15.0, 8.5, 2], [20.8, 6.6, 2]], "BEB_cross_section_Å²": {"10 eV": 1.51, "12 eV": 3.48, "15 eV": 5.74, "20 eV": 8.36, "30 eV": 10.7, "50 eV": 11.3, "70 eV": 10.5, "100 eV": 9.17, "200 eV": 6.29, "500 eV": 3.3, "1000 eV": 1.91}, "its_peak": {"eV": 42, "Å²": 11.4}, "BEB_rate_coefficient_for_Maxwellian_electrons_m³_per_s": {"kT = 2 eV": {"value": 1.6e-15, "with_the_methods'_highest_and_lowest_ionisation_energies": [1.4e-15, 1.6e-15]}, "kT = 3 eV": {"value": 8.6e-15, "with_the_methods'_highest_and_lowest_ionisation_energies": [7.7e-15, 8.6e-15]}, "kT = 5 eV": {"value": 3.7e-14, "with_the_methods'_highest_and_lowest_ionisation_energies": [3.4e-14, 3.7e-14]}, "kT = 10 eV": {"value": 1.3e-13, "with_the_methods'_highest_and_lowest_ionisation_energies": [1.2e-13, 1.3e-13]}}, "on_G₀W₀'s_levels": {"G₀W₀_levels_[binding_eV,kinetic_eV,electrons,make-up]": [[8.6, 8.6, 4, "98% Sb 5p"], [9.1, 11.0, 2, "84% Sb 5p"], [14.1, 8.8, 2, "78% Sb 5s, 22% Sb 5p"], [18.1, 6.7, 2, "87% Sb 5s"]], "BEB_cross_section_Å²": {"10 eV": 1.23, "12 eV": 3.11, "15 eV": 5.39, "20 eV": 8.13, "30 eV": 10.7, "50 eV": 11.3, "70 eV": 10.5, "100 eV": 9.24, "200 eV": 6.34, "500 eV": 3.33, "1000 eV": 1.93}, "its_peak": {"eV": 44, "Å²": 11.4}, "BEB_rate_coefficient_for_Maxwellian_electrons_m³_per_s": {"kT = 2 eV": 1.4e-15, "kT = 3 eV": 7.8e-15, "kT = 5 eV": 3.5e-14, "kT = 10 eV": 1.2e-13}, "agreement": "Its first level, at 8.63 eV, is within 1% of ωB97M-V's vertical ionisation energy without its spin–orbit shift. Its peak is within 1% of that on Hartree–Fock's levels, and its rate at kT = 3 eV is 9% below theirs."}, "in_ωB97M-V": {"dipole_moment_D": 0.0, "mean_polarisability_Å³": 13.8}, "atoms_in_ωB97X-D3(BJ)_Å": "Sb 0.000 0.000 0.000; Sb -2.401 -0.221 0.054", "run_times": ["ωB97X-D3(BJ) relaxations of a neutral species, with its vibrations, and its single points in four functionals and with spin–orbit coupling, and its ions at that structure, its Hartree–Fock orbitals and its dipole in small fields, in PySCF (2 atoms): 165 s on 4 vCPUs (AMD EPYC).", "ωB97X-D3(BJ) single points of a neutral and its cation, with the neutral's Hartree–Fock orbitals and G0W0 levels, in PySCF (2 atoms): 16 s on 4 vCPUs (AMD EPYC)."]}